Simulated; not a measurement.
{"formula": "Sr5In2Bi6", "space_group": "Pbam", "property": "surface energy and work function", "of": {"face": "(0 1 0)", "termination": "Sr, with Bi at 1.40 Å beneath it as cut"}, "method": {"name": "r²SCAN+rVV10 on a slab", "program": "dft", "known_error": "In our r²SCAN tests, work functions were 0.2 eV too low on average and up to 0.7 (37 faces of 16 crystals), and five elements' mean surface energies within 21% of measurement; compounds' are untested."}, "notes": ["The surface stress is rough: in our test on one face of a metal, it went from 0.8 to 1.9 N/m with the mesh and the thickness.", "The cut breaks 16.1 Sr–Bi (3.45 Å) and 5.4 Sr–Sr (3.93 Å) bonds per nm², for the two new faces together.", "The slab is bare and stoichiometric. A learned potential (PET-OMat) chose its cut and starting positions, from which r²SCAN+rVV10 relaxed it. A reconstruction may have been missed, and no other thickness was tried.", "The values leave out spin–orbit coupling."], "values": {"surface_energy_J_per_m2": 0.73, "work_function_eV": 2.23, "tensile_surface_stress_averaged_over_directions_N_per_m": -0.1, "outer_atoms_move_out_from_slab_middle_A": {"Sr": -0.38}}, "structure": {"cell": {"a": 7.837, "b": 24.669, "c": 4.758}, "sites": [["Sr", "2a", 0, 0, 0], ["Sr", "4g", 0.0355, 0.4112, 0], ["Sr", "4g", 0.2311, 0.2448, 0], ["In", "4h", 0.1807, 0.1208, 0.5], ["Bi", "4g", 0.0386, 0.8642, 0], ["Bi", "4h", 0.0077, 0.6882, 0.5], ["Bi", "4h", 0.1956, 0.5024, 0.5]], "relaxed_in": "r²SCAN+rVV10", "starting_structure": "a calculated one from the Materials Project", "slab": {"atoms": 26, "thickness_A": 24.7, "surface_cell": {"a": 4.76, "b": 7.84, "gamma": 90.0}}}, "ground_state": {"method": "r²SCAN+rVV10", "program": "dft", "energy_above_hull_meV_per_atom": 0, "magnetic_order": "none"}, "run_times": {"this_property": ["The learned potential PET-OMat, first guess at the structure, which DFT may not use (26 atoms): 9 s on 4 vCPUs (AMD EPYC).", "The learned potential PET-OMat, screening and relaxations of candidate slabs, 3 runs (at most 112 atoms): from 60 s (1 face) to 12 min (13 faces) on 16 vCPUs, summing to 15 min.", "r²SCAN+rVV10 relaxation in a fixed cell (52 atoms, 16 k-points, cell with vacuum, 5 steps): 10 s on one H100 GPU.", "r²SCAN+rVV10 relaxation in a fixed cell (104 atoms, 8 k-points, cell with vacuum, 6 steps): 6.0 min on 16 vCPUs (AMD EPYC).", "r²SCAN+rVV10 single point, 3 runs: from 58 s (26 atoms, 240 k-points) to 4.9 min (104 atoms, 12 k-points, cell with vacuum) on 16 vCPUs (AMD EPYC), summing to 8.7 min.", "r²SCAN+rVV10 single point (52 atoms, 120 k-points): 7 s on one H100 GPU.", "r²SCAN+rVV10 relaxation in a fixed cell, 2 runs (cell with vacuum): 97 s (26 atoms, 40 k-points, 5 steps) and 5.2 min (52 atoms, 16 k-points, 6 steps) on 16 vCPUs (Intel Xeon).", "r²SCAN+rVV10 single point, 4 runs: from 62 s (26 atoms, 84 k-points, cell with vacuum) to 2.9 min (52 atoms, 36 k-points, cell with vacuum) on 16 vCPUs, summing to 7.8 min.", "Together these used 12 vCPU-hours and 17 s of an H100.", "These runs were for 4 cuts of its faces together."]}}